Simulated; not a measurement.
{"formula": "WMo3Se4S4", "space_group": "P3m1", "property": "electric field gradients and quadrupole couplings", "method": {"name": "r²SCAN+rVV10", "program": "dft", "known_error": "In our tests on 74 crystals, 83 quadrupole couplings of various elements lay typically 10% from the measured ones, and within 25% four times in five, though small ones can be far off."}, "notes": ["The gradients are for atoms at rest. Vzz is the tensor's principal value of largest size. A coupling is the size of eQVzz/h, for the isotope's tabulated quadrupole moment Q (Stone, IAEA, INDC(NDS)-0833, 2021). A site's number counts its element's sites in the structure's order.", "Spin–orbit coupling is left out, which can move the gradients at and beside W. In our tests it moved some heavy elements' by next to nothing, and Bi's in Bi₂Se₃ by over half.", "We haven't compared a gradient at W with measurement, so the known error doesn't cover it.", "The remaining notes are on the crystal's structure and ground state.", "With spin–orbit coupling a gap in r²SCAN+rVV10 is usually too narrow, so it needn't be nearer the real one than the gap without."], "caution": "The crystal's structure or ground state is in some doubt; see the notes after the results.", "structure": {"cell": {"a": 3.236, "c": 25.564}, "sites": [["W", "1a", 0, 0, 0], ["Mo", "1a", 0, 0, 0.4912], ["Mo", "1b", "1/3", "2/3", 0.25], ["Mo", "1b", "1/3", "2/3", 0.7409], ["Se", "1a", 0, 0, 0.6751], ["Se", "1a", 0, 0, 0.8067], ["Se", "1b", "1/3", "2/3", 0.0661], ["Se", "1b", "1/3", "2/3", 0.9339], ["S", "1a", 0, 0, 0.1899], ["S", "1a", 0, 0, 0.31], ["S", "1b", "1/3", "2/3", 0.4311], ["S", "1b", "1/3", "2/3", 0.5513]], "relaxed_in": "r²SCAN+rVV10", "starting_structure": "a calculated one from the Alexandria database"}, "values": {"sites": {"W": {"Vzz_1e21_V_per_m2": -15.1, "asymmetry": 0.0}, "Mo1": {"Vzz_1e21_V_per_m2": -8.48, "asymmetry": 0.0, "isotope": "95Mo", "quadrupole_coupling_size_MHz": 4.51, "highest_NQR_line_MHz": 1.35}, "Mo2": {"Vzz_1e21_V_per_m2": -8.48, "asymmetry": 0.0, "isotope": "95Mo", "quadrupole_coupling_size_MHz": 4.51, "highest_NQR_line_MHz": 1.35}, "Mo3": {"Vzz_1e21_V_per_m2": -5.99, "asymmetry": 0.0, "isotope": "95Mo", "quadrupole_coupling_size_MHz": 3.19, "highest_NQR_line_MHz": 0.956}, "Se1": {"Vzz_1e21_V_per_m2": -9.95, "asymmetry": 0.0}, "Se2": {"Vzz_1e21_V_per_m2": -9.93, "asymmetry": 0.0}, "Se3": {"Vzz_1e21_V_per_m2": -7.34, "asymmetry": 0.0}, "Se4": {"Vzz_1e21_V_per_m2": -7.26, "asymmetry": 0.0}, "S1": {"Vzz_1e21_V_per_m2": -5.79, "asymmetry": 0.0, "Vzz_axis": "along c", "isotope": "33S", "quadrupole_coupling_size_MHz": 9.72, "highest_NQR_line_MHz": 4.86}, "S2": {"Vzz_1e21_V_per_m2": -5.85, "asymmetry": 0.0, "Vzz_axis": "along c", "isotope": "33S", "quadrupole_coupling_size_MHz": 9.81, "highest_NQR_line_MHz": 4.91}, "S3": {"Vzz_1e21_V_per_m2": -5.85, "asymmetry": 0.0, "Vzz_axis": "along c", "isotope": "33S", "quadrupole_coupling_size_MHz": 9.81, "highest_NQR_line_MHz": 4.91}, "S4": {"Vzz_1e21_V_per_m2": -5.77, "asymmetry": 0.0, "Vzz_axis": "along c", "isotope": "33S", "quadrupole_coupling_size_MHz": 9.69, "highest_NQR_line_MHz": 4.85}}}, "ground_state": {"method": "r²SCAN+rVV10", "program": "dft", "energy_above_hull_meV_per_atom": 29, "magnetic_order": "none"}, "notes_on_the_results": {"notes": ["By Löwdin's projections, S1's p orbital along the axis of Vzz holds 1.55 electrons, and the two across it 1.39 each on average; S2's p orbital along the axis of Vzz holds 1.55 electrons, and the two across it 1.39 each on average; S3's p orbital along the axis of Vzz holds 1.55 electrons, and the two across it 1.39 each on average. These counts move charge from anions to cations, so they compare only between sites with like neighbours, and to about 0.03 electron. In our tests an imbalance of under 0.2 electron followed the gradient poorly.", "The remaining notes are on the crystal's structure and ground state.", "The crystal's relaxation moved far from the starting structure.", "Another structure of this formula, one from the Materials Project in space group P3m1 too but with its atoms arranged differently, lies 15 meV per atom below the crystal.", "At its size, the gap in r²SCAN+rVV10 is typically 20 to 40% too narrow, by our tests, and can be under half the real one."]}, "run_times": {"this_property": ["r²SCAN+rVV10 single point with electric field gradients (12 atoms, 225 k-points): 33 s on 4 vCPUs (AMD EPYC).", "r²SCAN+rVV10 single point (12 atoms, 225 k-points): 39 s on 4 vCPUs (AMD EPYC).", "Together these used 4.8 vCPU-minutes."]}}